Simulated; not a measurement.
{"formula": "WMoBeB", "space_group": "Amm2", "property": "relaxed structure and formation energy", "method": {"name": "r²SCAN", "program": "our DFT code", "known_error": "On alloys and other crystals with few anions or none in our tests, it missed measured formation enthalpies by 0.05 eV per atom and volumes by 1.5% on average. Its competing phases and elements may have used any of our builds. Put on one zero, their energies agreed within 0.13 meV per atom in nine of ten, but about one magnetic run in fifty ended in another state."}, "notes": ["A learned potential took the relaxation's first steps, and DFT finished it. No distortion of lower symmetry was looked for, except any that an order of spins or orbitals brings, so the crystal may be unstable against one.", "The values with spin–orbit coupling rest on a further run, with no atom moved. All the others leave it out. In our tests on six compounds, our DFT code and VASP differed by 0.01 eV per atom on average in the coupling's effect on the formation energy.", "The hull is built from a list of measured and predicted phases of these elements, in the same method. Most of those were relaxed by a learned potential and then loosely by DFT, which in a few left the potential's cell as it was.", "In our tests the cohesive energies of 22 transition metals missed by 0.4 eV per atom on average, and a compound carries its elements' errors in proportion.", "The states at the Fermi level are averaged over about 0.1 eV.", "Our list of phases has no other structure of this formula, so none was compared."], "structure": {"cell": {"a": 3.164, "b": 3.171, "c": 8.605}, "sites": [["W", "2a", 0, 0, 0], ["Mo", "2b", 0.5, 0, 0.2961], ["Be", "2a", 0, 0, 0.7116], ["B", "2b", 0.5, 0, 0.5806]], "relaxed_in": "r²SCAN", "before_relaxation": {"source": "a calculated one from the Alexandria database", "space_group": "Amm2", "cell": {"a": 3.176, "b": 3.192, "c": 8.654}, "sites": [["W", "2a", 0, 0, 0], ["Mo", "2b", 0.5, 0, 0.2958], ["Be", "2a", 0, 0, 0.7114], ["B", "2b", 0.5, 0, 0.5808]]}}, "values": {"formation_energy_eV_per_atom": -0.42, "energy_above_hull_meV_per_atom": 0, "cohesive_energy_eV_per_atom": 6.32, "band_gap_eV": 0.0, "states_at_fermi_level_per_eV_per_atom": 0.39, "unenhanced_sommerfeld_coefficient_mJ_per_K2_per_mol_of_atoms": 0.92, "density_g_per_cm3": 11.52, "volume_Å3_per_atom": 10.79, "magnetic_order": "none", "formation_energy_with_spin_orbit_eV_per_atom": -0.409, "band_gap_with_spin_orbit_eV": 0.0, "states_at_fermi_level_with_spin_orbit_per_eV_per_atom": 0.38, "dimensions_of_bonding": 3, "is_polar": true, "nearest_neighbours_Å": {"Be–B": 1.94, "W–B": 2.34, "Mo–Be": 2.35}, "neighbours": {"W": "4 B at 2.34 Å, 3 Be (2 at 2.41 and 1 at 2.48 Å), 6 Mo (4 at 2.85 and 2 at 3.00 Å) and 4 W (2 at 3.16 and 2 at 3.17 Å)", "Mo": "4 Be at 2.35 Å, 3 B (2 at 2.44 and 1 at 2.45 Å), 6 W (4 at 2.85 and 2 at 3.00 Å) and 4 Mo (2 at 3.16 and 2 at 3.17 Å)", "Be": "2 B at 1.94 Å (109° apart), 4 Mo at 2.35 Å and 3 W (2 at 2.41 and 1 at 2.48 Å)", "B": "2 Be at 1.94 Å (109° apart), 4 W at 2.34 Å and 3 Mo (2 at 2.44 and 1 at 2.45 Å)"}, "shortest_distances_of_other_pairs_Å": {"Be–Be": 3.16}, "lowest_mixture_of_other_formulas": [{"formula": "Mo2BeB", "space_group": "Amm2", "share_of_atoms": 0.5, "formation_energy_eV_per_atom": -0.437, "structure_is_from": "OQMD"}, {"formula": "W2BeB", "space_group": "Amm2", "share_of_atoms": 0.5, "formation_energy_eV_per_atom": -0.378, "structure_is_from": "OQMD"}], "energy_above_that_mixture_meV_per_atom": -12}, "notes_on_the_results": {"notes": ["The formation energy is relative to bcc W, bcc Mo, hcp Be and α-rhombohedral B.", "The relaxed crystal is itself among the listed phases, one from Alexandria.", "No lower state came from starting with parallel or opposed spins."]}, "run_times": {"relaxation_and_ground_state": ["The learned potential PET-MAD, first guess at the structure, which DFT may not use (4 atoms): 13 s on 4 vCPUs (AMD EPYC).", "Our DFT code, r²SCAN single point, 10 runs: from 3 s (4 atoms, 200 k-points, spin-polarised) to 11 s (8 atoms, 384 k-points, spin-polarised, light settings) on 4 vCPUs (AMD EPYC), summing to 64 s.", "Our DFT code, r²SCAN relaxation (4 atoms, 864 k-points, 6 steps): 7 s on 4 vCPUs (AMD EPYC).", "Our DFT code, r²SCAN relaxation (4 atoms, 5,040 k-points, 5 steps): 9 s on 16 vCPUs (AMD EPYC).", "Our DFT code, r²SCAN single point with band energies (4 atoms, 972 k-points, bands at 704 k-points): 7 s on 4 vCPUs (AMD EPYC).", "Our DFT code, r²SCAN single point with density of states (4 atoms, 4,000 k-points): 12 s on 4 vCPUs (AMD EPYC).", "Our DFT code, r²SCAN+SOC single point with density of states (4 atoms, 4,000 k-points): 34 s on 16 vCPUs (Intel Xeon).", "Together these used 18 vCPU-minutes."]}}